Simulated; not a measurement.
{"subject": "Diffusion of one In adatom on TiN(111), with a full layer of O in the places of the next N", "series": ["Adatoms on TiN(111), with a full layer of O in the places of the next N, in which the adatom changes"], "substrate": "The cell has Ti₄₈N₃₆O₂₄ and one adatom, in 10.35 × 10.35 Å at 120°, and is 24.7 Å high. The slab was cut from the bulk crystal, with 7 atomic layers, of which 4 are Ti. The lowest 3 are held at the bulk's places. A held layer of O covers its back. Its lattice constants are r²SCAN+rVV10's. The full, ordered layer is an idealised ending. The clean slab was relaxed in each semilocal method, also from one random shake, which found nothing lower by over 0.02 eV.", "method": {"r²SCAN+rVV10": "Plane-wave PAW in the DFT code, with a cutoff of 570 eV (the middle of a smooth one), 3 × 3 k-points centred on Γ, Gaussian smearing of 0.15 eV extrapolated to zero, and a dipole correction. Sites and saddles were run without spin, unless a test of each found a lower magnetic state. Each site and saddle is converged to 0.03 eV/Å on DFT's own forces, and each saddle's DFT curvature along its path is negative or nearly zero, unless a doubt says otherwise. Forces had an SCF tolerance of 1e-6 eV an atom, which is looser than the default. Each energy had the default, and the program's search for lower electronic states.", "rev-vdW-DF2": "Converged in the same way in the same cell, with a cutoff of 510 eV. Its points began at r²SCAN+rVV10's, and it had no search of its own for other sites or paths.", "RPBE": "Converged in the same way in the same cell, with a cutoff of 510 eV. r²SCAN+rVV10's points didn't give its barriers, so it had a search of its own, from those paths.", "search": "The learned potential PET-MAD-S v1.6.0, corrected to this case's 15 r²SCAN+rVV10 points, proposed the structures. From 6 unlike places it found 2 sites and traced 2 paths between sites. Exchange with the surface's atoms isn't covered. Every energy here is DFT's, but which sites a saddle joins, and the stability of each point in other directions, rest on that corrected potential.", "left_out": "The energies have no zero-point or thermal part, and no spin–orbit coupling. The cell is neutral, and the surface has no defects but those named."}, "known_errors": ["Against 87 measured barriers on flat faces, mostly of metals, r²SCAN+rVV10's median error is 26% (0.08 eV), more often too high than too low, which misses our mark of 20%. Between cases that share an adatom or a substrate and differ by over 0.1 eV, it has the right order in 169 of 186 pairs, with a mean error of 47% of the mean difference. The measurements have errors too, and those of different laboratories sometimes differ severalfold. Only 9 of them aren't on metals (Ge(001), Si(001), TiO2(110), graphene), and there the median error is 31% (0.09 eV), or 26% in PBEsol.", "Against 26 measured adsorption energies of metal atoms, nearly all on metals, r²SCAN+rVV10's median error is 26% (0.53 eV; always guessing the measured median gives 15%), and it binds too strongly in 21. That misses our mark of 10%.", "A harder search from other starts, begun on another potential, was made for 19 random cases of this sort (4 slower ones, on the less symmetric faces above all, had not ended, and may do worse). It changed 1 of 18 barriers by over 0.03 eV (+0.12 eV), and 3 more had a value in only one of the searches. Rearranged structures are only met by chance, and it met one over 0.1 eV below the usual search's lowest in 4 of those cases. In one its lowest site was 0.1 eV (3%) lower.", "Thicker or wider slabs of this sort weren't tried with an adatom."], "meanings": "An adsorption energy is from the clean slab and the free atom, and is negative where the atom binds. A barrier for hopping is the highest saddle on the lowest route that was found from the adatom's lowest site to a copy of it, less that site's energy. A structure counts as rearranged, and not as a site, if an atom of the slab has left its place, or if the adatom lies over 2 Å below where it would touch the slab from above (by covalent radii).", "energies_eV": {"barrier for hopping, in the easiest direction": {"r²SCAN+rVV10": 0.056, "rev-vdW-DF2": 0.042, "RPBE": 0.024}, "adsorption energy": {"r²SCAN+rVV10": -2.765, "rev-vdW-DF2": -2.779, "RPBE": -2.187}}, "agreement_between_methods": ["The barrier for hopping spans 0.032 eV among these 3 methods, or 79% of their mean size.", "The adsorption energy spans 0.592 eV among these 3 methods, or 23% of their mean size.", "They agree on the sign of each energy that more than one of them gives."], "rates_per_second": {"about": "At 25, 100, 250 and 400 °C, for crossing one copy of that saddle from the site that its barrier counts from, by transition-state theory with no tunnelling or recrossing. Every method takes r²SCAN+rVV10's prefactors, which treat the adatom alone, on a held slab, as a quantum harmonic oscillator. The prefactors haven't been checked against measurements, and an error of 0.1 eV in a barrier changes a rate 49-fold at 25 °C and 5.6-fold at 400 °C.", "hopping, in the easiest direction": {"prefactor": "1.1e12, 1.1e12, 1.1e12, 1.1e12 (from vibrations of 1.3, 1.4 and 3.5 THz at the site, and 1.6 and 3.7 THz across the saddle)", "note": "The barrier is under 3 kT from 25 °C in r²SCAN+rVV10, rev-vdW-DF2 and RPBE. The motion is then no longer by separate hops, and the rate is only a scale.", "r²SCAN+rVV10": "1.2e11, 1.9e11, 3.1e11, 4.1e11", "rev-vdW-DF2": "2.1e11, 2.9e11, 4.2e11, 5.2e11", "RPBE": "4.2e11, 5.1e11, 6.3e11, 7.1e11", "fastest_over_slowest": "3.5, 2.7, 2, 1.7"}}, "routes_in_r²SCAN+rVV10": {"barrier for hopping, in the easiest direction": "Routes of this height span the whole plane. On the corrected potential one of them has 2 moves, of 1.7 and 1.6 Å, and advances by (2.6, -1.5) Å."}, "sites_and_saddles_in_r²SCAN+rVV10": {"lowest site": {"nearest_neighbours_A": "2 O at 2.49, 1 O at 2.52, 1 Ti at 3.40, 2 Ti at 3.42", "height_over_the_clean_slab's_outermost_atom_A": 1.93, "most_displaced_atom_of_the_slab": "O, by 0.09 Å", "adatom's_Bader_charge_e": 0.84, "adatom's_Hirshfeld_moment_muB": 0.0, "change_in_the_work_function_eV": -0.94, "atoms_around_the_adatom_A": "In 0.00 0.00 0.00; O 0.81 1.44 -1.86; O 0.81 -1.45 -1.86; O -1.70 0.00 -1.86; Ti 1.71 0.00 -2.94; Ti -0.90 1.51 -2.94; Ti -0.90 -1.51 -2.93; O 3.42 0.00 -1.92; O -1.75 2.98 -1.92; O -1.75 -2.99 -1.92; N -0.03 0.00 -4.12"}, "saddle of the hop": {"energy_over_the_lowest_site_eV": 0.056, "nearest_neighbours_A": "1 O at 2.40, 1 O at 2.42, 1 O at 3.09, 1 Ti at 3.15", "height_over_the_clean_slab's_outermost_atom_A": 1.99, "most_displaced_atom_of_the_slab": "Ti, by 0.16 Å", "adatom's_Bader_charge_e": 0.83, "adatom's_Hirshfeld_moment_muB": 0.0, "change_in_the_work_function_eV": -1.03, "adatom's_rough_share_of_the_motion_along_the_path": 0.98, "atoms_around_the_adatom_A": "In 0.00 0.00 0.00; O -1.16 -0.86 -1.92; O 1.35 0.58 -1.92; O -1.18 2.07 -1.96; Ti -0.34 0.62 -3.07; O 1.38 -2.36 -1.96; Ti -0.34 -2.39 -2.95; Ti 2.26 -0.89 -2.95"}, "other site 1": {"energy_over_the_lowest_site_eV": 0.038, "nearest_neighbours_A": "1 O at 2.52, 2 O at 2.53, 1 Ti at 3.06", "height_over_the_clean_slab's_outermost_atom_A": 1.95, "most_displaced_atom_of_the_slab": "Ti, by 0.18 Å", "adatom's_Bader_charge_e": 0.83, "adatom's_Hirshfeld_moment_muB": 0.0, "change_in_the_work_function_eV": -0.98, "atoms_around_the_adatom_A": "In 0.00 0.00 0.00; O -0.84 -1.45 -1.89; O 1.67 0.00 -1.89; O -0.84 1.45 -1.89; Ti 0.00 0.00 -3.06; O 1.72 -2.97 -1.93; O -3.43 0.00 -1.93; O 1.72 2.97 -1.93; Ti -0.01 -2.98 -2.89; Ti -2.58 -1.50 -2.89; Ti 2.59 -1.48 -2.89; Ti -2.58 1.50 -2.89; Ti 2.59 1.49 -2.89; Ti -0.01 2.99 -2.89"}}, "in_the_other_searches": {"RPBE": {"lowest site": {"nearest_neighbours_A": "2 O at 2.57, 1 O at 2.68, 1 Ti at 3.50, 2 Ti at 3.57", "size_of_the_adatom's_moment_muB": 0.0}, "saddle of the easiest hop": {"nearest_neighbours_A": "1 O at 2.50, 1 O at 2.51, 1 O at 3.18, 1 Ti at 3.28, 1 O at 3.42, 2 Ti at 3.92", "size_of_the_adatom's_moment_muB": 0.0}}}, "clean_surface": {"work_function_eV": {"r²SCAN+rVV10": 5.64, "rev-vdW-DF2": 5.91, "RPBE": 5.61}, "top_layer's_d_band_centre_from_the_Fermi_level_eV": {"r²SCAN+rVV10": {"Ti": 0.68}}}, "free_atom": {"moment_muB": {"r²SCAN+rVV10": 1.0, "rev-vdW-DF2": 1.0, "RPBE": 1.0}}, "run_times": ["r²SCAN+rVV10 relaxation of a clean slab (108 atoms): 578 s on 16 vCPUs (AMD EPYC).", "search for sites and paths on the learned potential PET-MAD-S v1.6.0 (109 atoms): 113 s on 8 vCPUs (AMD EPYC).", "r²SCAN+rVV10 single points that steer the search in the DFT code, 2 runs (109 atoms): 10 to 19 s each on one H100.", "search for sites and paths on the learned potential PET-MAD-S v1.6.0, corrected to the DFT points so far, 5 runs (109 atoms): 143 to 313 s each on 8 vCPUs (AMD EPYC, Intel Xeon).", "r²SCAN+rVV10 points that settle a minimum, and its search for lower states, in the DFT code, 2 runs (109 atoms): 52 to 53 s each on one H100.", "r²SCAN+rVV10 points that settle a saddle, and its search for lower states, in the DFT code (109 atoms): 76 s on one H100.", "r²SCAN+rVV10 single point of a clean slab, with the search for lower states, in the DFT code (108 atoms): 621 s on 16 vCPUs (AMD EPYC).", "r²SCAN+rVV10 states of a free atom in the DFT code (1 atoms): 224 s on 8 vCPUs (AMD EPYC).", "r²SCAN+rVV10 single points for the adatom's vibrations in the DFT code, 2 runs (109 atoms): 25 to 28 s each on one H100.", "rev-vdW-DF2 relaxation of a clean slab, 2 runs (108 atoms): 31 to 286 s each on 16 vCPUs (AMD EPYC).", "rev-vdW-DF2 single point of a clean slab, with the search for lower states, in the DFT code (108 atoms): 261 s on 16 vCPUs (AMD EPYC).", "rev-vdW-DF2 states of a free atom in the DFT code (1 atoms): 142 s on 8 vCPUs (AMD EPYC).", "rev-vdW-DF2 points that settle a minimum, and its search for lower states, in the DFT code, 2 runs (109 atoms): 48 to 60 s each on one H100.", "rev-vdW-DF2 points that settle a saddle, and its search for lower states, in the DFT code (109 atoms): 41 s on one H100.", "RPBE relaxation of a clean slab, 2 runs (108 atoms): 24 to 261 s each on 16 vCPUs (AMD EPYC).", "RPBE single point of a clean slab, with the search for lower states, in the DFT code (108 atoms): 226 s on 16 vCPUs (AMD EPYC).", "RPBE states of a free atom in the DFT code (1 atoms): 85 s on 8 vCPUs (Intel Xeon).", "RPBE points that settle a minimum, and its search for lower states, in the DFT code, 2 runs (109 atoms): 46 to 63 s each on one H100.", "RPBE points that settle a saddle, and its search for lower states, in the DFT code, 2 runs (109 atoms): 38 to 52 s each on one H100.", "RPBE single points that steer the search in the DFT code (109 atoms): 14 s on one H100."]}